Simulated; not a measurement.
{"conductor": "ScAl (CsCl type)", "space_group": "Pm-3m (221)", "shape": "a free-standing wire along [110]", "atoms_in_the_bare_cut's_repeat": "Al6Sc6", "nominal_diameter_nm_at_r²SCAN's_lattice": 0.78, "series": ["The wires of ScAl (CsCl type) along [110]", "Conductors' bare wires of about 0.8 nm in diameter"], "about": "The ballistic conductance counts the channels that are open along the current, with the atoms at rest. It's the most that this perfect periodic structure could pass, with ideal contacts, and isn't a resistivity: a real line conducts far less once it's longer than a mean free path, and roughness can scatter its surface's states most.", "method": "Plane-wave PAW DFT in VASP, in r²SCAN, PBEsol and RPBE, at 450 eV, with the datasets Al and Sc_sv, about 11 Å of vacuum and no dipole correction. The structure is r²SCAN's, and in PBEsol and RPBE it's scaled evenly to that method's own bulk volume, without being relaxed again. The self-consistent run, which gives the work function, has a Gaussian smearing of 0.06 eV, and k-points that span 60 Å or more. In its fixed potential we took the bands and their slopes at 56 k-points in r²SCAN, on a mesh that is 4 times as fine near the Fermi level. Our own script then continued each level linearly across its cell of that mesh, found the chemical potential at 300 K, and averaged the number of open channels over the electrons' energies. The bulk's values are calculated likewise, along the same direction. The nominal diameter and cross-section are those of a cylinder that holds the conductor's atoms at the bulk's mean volume for an atom. The excess energy is at 0 K, over as much of the bulk crystal as its atoms make. 1 fΩ m² is 10⁻¹⁵ Ω m², and one quantum is 77.5 µS.", "structure_found_by": "Of the round cuts of about this diameter through the crystal, we took the one that breaks the fewest bonds for its girth and keeps near the formula, by a count of bonds and not by DFT. It keeps r²SCAN's bulk lattice along its axis, in the shortest repeat. PBEsol relaxed all its atoms, both as cut and from a shaken start with no symmetry. The shaken one ended no lower, to within 5 meV, so r²SCAN then relaxed the other. Longer repeats and other packings weren't searched, so it needn't be the lowest form, and a real wire might reconstruct or break up. r²SCAN's relaxation has 0.1 eV of smearing, and k-points that span 80 Å or more. With those it also tried a start with parallel moments and one with mixed signs. The cell is 0.104 eV lower with moments, so it was relaxed again with them, and the other methods start from those. Each method's final run also started from larger moments, whose state is taken, with no further relaxation, if it's over 3 meV lower. r²SCAN was also searched again with its final run's settings, from parallel and mixed moments, and the lowest settled state is taken if it's over 3 meV lower, in that method alone and with no further relaxation. Another magnetic order may be lower still.", "tests": "Our sums gave free electrons' exact conductance within 1% in one, two and three dimensions, but they can miscount at a node or a small gap, usually upwards, unless the mesh there is very fine. Several metals' bulk conductances are within about 1% of those that a second code, our DFT code, gave by another method, and CoSi's and CuAl2's within 3%. A finer mesh moved most tested bulks' by at most about 1%. In six wires, of Cu, Ru, Mo, NiAl, CoSi and NbAs, a cutoff of 600 eV, 5 Å more vacuum or denser k-points in the self-consistent run moved r²SCAN's conductance by at most 1.3%, its excess energy by 0.2% and its work function by 0.09 eV (2%). Two other settings matter more. ", "lab_check": "The conductance hasn't been checked against measurements. The work functions missed our check, on 24 clean faces of ten elements, in films of 1.5 nm or more, against Derry, Kern and Worth's recommended values (as arXiv:1902.07811 quotes them). On average r²SCAN's were 0.28 eV (5.9%) off, PBEsol's 0.20 eV (4.2%) and RPBE's 0.41 eV (8.7%), mostly too low, where our mark was 5%. Their changes between faces were 38 to 43% off, against a mark of 35%, though about 89% had the right sign.", "doubts": ["Some of these results are doubtful; see the notes after them."], "results": {"r²SCAN": {"ballistic_conductance_along": {"[110]": {"in_quanta_of_2e2_over_h": 1.15, "per_area_of_the_cross_section_per_fOhm_m2": 0.184, "the_bulk's_per_fOhm_m2": 0.387, "over_the_bulk's": 0.476, "quanta_with_the_chemical_potential_shifted_by_eV": {"-0.2": 1.35, "-0.1": 1.02, "+0.1": 1.14, "+0.2": 1.97}, "percent_in_the_up_spin": 56, "conductivity_over_the_bulk's_if_all_states_had_one_lifetime": 0.252}}, "density_of_states_at_the_chemical_potential_per_eV_and_atom_of_the_conductor": 0.516, "the_bulk's_density_of_states": 0.358, "work_function_eV": 3.34, "excess_energy_eV_per_atom": 0.981, "excess_energy_per_nominal_surface_J_m2": 1.61, "moments_in_the_atoms'_spheres_muB": {"least": -0.06, "most": 0.43, "sum": 0.99}}, "PBEsol": {"lengths_scaled_by": 0.992, "ballistic_conductance_along": {"[110]": {"in_quanta_of_2e2_over_h": 1.26, "per_area_of_the_cross_section_per_fOhm_m2": 0.205, "the_bulk's_per_fOhm_m2": 0.381, "over_the_bulk's": 0.537, "quanta_with_the_chemical_potential_shifted_by_eV": {"-0.2": 1.06, "-0.1": 1.62, "+0.1": 1.58, "+0.2": 1.7}, "percent_in_the_up_spin": 52, "conductivity_over_the_bulk's_if_all_states_had_one_lifetime": 0.213}}, "density_of_states_at_the_chemical_potential_per_eV_and_atom_of_the_conductor": 0.731, "the_bulk's_density_of_states": 0.38, "work_function_eV": 3.37, "excess_energy_eV_per_atom": 1.026, "excess_energy_per_nominal_surface_J_m2": 1.71, "moments_in_the_atoms'_spheres_muB": {"least": -0.05, "most": 0.31, "sum": 0.64}}, "RPBE": {"lengths_scaled_by": 1.011, "ballistic_conductance_along": {"[110]": {"in_quanta_of_2e2_over_h": 1.2, "per_area_of_the_cross_section_per_fOhm_m2": 0.188, "the_bulk's_per_fOhm_m2": 0.388, "over_the_bulk's": 0.485, "quanta_with_the_chemical_potential_shifted_by_eV": {"-0.2": 1.4, "-0.1": 1.62, "+0.1": 1.63, "+0.2": 1.78}, "percent_in_the_up_spin": 53, "conductivity_over_the_bulk's_if_all_states_had_one_lifetime": 0.231}}, "density_of_states_at_the_chemical_potential_per_eV_and_atom_of_the_conductor": 0.659, "the_bulk's_density_of_states": 0.407, "work_function_eV": 3.24, "excess_energy_eV_per_atom": 0.86, "excess_energy_per_nominal_surface_J_m2": 1.38, "moments_in_the_atoms'_spheres_muB": {"least": -0.04, "most": 0.35, "sum": 0.7}}}, "agreement_on_the_conductance_per_area": {"[110]": {"range_across_methods_as_percent_of_their_mean": 11, "it_is": "below the bulk's in every method"}}, "inside_the_wire": {"about": "In r²SCAN. The shares of the conductance along [110] weigh each state by its projections on the atoms' spheres, which favour d orbitals.", "a_bond_joins_atoms_of_the_ideal_cut_within_A": 3.51, "percent_of_the_bulk's_bonds_lost": 39, "mean_change_in_a_bond's_length_percent": -1.3, "widest_distance_across_between_nuclei_A": 6.5, "percent_of_atoms_that_lost_a_bond": 92, "percent_of_the_conductance_on_those": 99}, "structure_in_r²SCAN": {"repeat_A": [[4.7708, 0.0, 0.0]], "currents'_directions": {"[110]": [1.0, 0.0, 0.0]}, "atoms_A": [["Al", 0.0, 4.662, 7.856], ["Sc", 2.385, 4.083, 9.468], ["Sc", 2.385, 4.37, 6.013], ["Al", 2.385, 6.589, 7.9], ["Sc", 0.0, 7.222, 9.456], ["Al", 2.385, 1.844, 7.775], ["Sc", 0.0, 2.088, 9.405], ["Sc", 0.0, 6.92, 6.175], ["Al", 0.0, 4.78, 10.824], ["Sc", 0.0, 2.178, 6.23], ["Al", 0.0, 4.557, 4.689], ["Al", 2.385, 6.508, 10.859]], "their_moments_muB": [0.01, 0.15, -0.02, -0.02, 0.13, -0.03, 0.44, 0.06, 0.0, 0.39, -0.06, -0.02]}, "notes_on_the_results": {"doubts": ["It has moments in r²SCAN, unlike the bulk in these runs. r²SCAN tends to overestimate a metal's moments, so they may be too large or spurious."]}, "run_times": ["r²SCAN relaxation of a bulk crystal, in VASP, 2 runs (2 atoms): 13 to 19 s each on 16 vCPUs (AMD EPYC, Intel Xeon).", "r²SCAN bands of a bulk crystal, in VASP (2 atoms): 175 s on 16 vCPUs (Intel Xeon).", "PBEsol relaxation of a bulk crystal, in VASP, 2 runs (2 atoms): 6 to 12 s each on 16 vCPUs (AMD EPYC, Intel Xeon).", "PBEsol bands of a bulk crystal, in VASP (2 atoms): 83 s on 16 vCPUs (AMD EPYC).", "RPBE relaxation of a bulk crystal, in VASP, 2 runs (2 atoms): 6 to 14 s each on 16 vCPUs (AMD EPYC, Intel Xeon).", "RPBE bands of a bulk crystal, in VASP (2 atoms): 83 s on 16 vCPUs (Intel Xeon).", "PBEsol relaxation of a wire, in VASP, 2 runs (12 atoms): 133 to 185 s each on 32 vCPUs (AMD EPYC).", "r²SCAN relaxation of a wire, in VASP, 2 runs (12 atoms): 389 to 1,066 s each on 32 vCPUs (AMD EPYC, Intel Xeon).", "r²SCAN single point of a wire, in VASP, 5 runs (12 atoms): 209 to 1,310 s each on 32 vCPUs (AMD EPYC, Intel Xeon).", "r²SCAN relaxation of a wire, in VASP, which ended unfinished (12 atoms): 1,245 s on 32 vCPUs (AMD EPYC).", "r²SCAN bands of a wire, in VASP (12 atoms): 3,594 s on 32 vCPUs (Intel Xeon).", "r²SCAN single point of a bulk crystal, in VASP (2 atoms): 58 s on 16 vCPUs (Intel Xeon).", "PBEsol bands of a wire, in VASP (12 atoms): 789 s on 32 vCPUs (AMD EPYC).", "PBEsol single point of a wire, in VASP (12 atoms): 81 s on 32 vCPUs (AMD EPYC).", "PBEsol single point of a bulk crystal, in VASP (2 atoms): 52 s on 16 vCPUs (AMD EPYC).", "RPBE bands of a wire, in VASP (12 atoms): 688 s on 32 vCPUs (Intel Xeon).", "RPBE single point of a wire, in VASP (12 atoms): 110 s on 32 vCPUs (Intel Xeon).", "RPBE single point of a bulk crystal, in VASP (2 atoms): 28 s on 16 vCPUs (Intel Xeon)."]}